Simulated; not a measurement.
{"formula": "Th3P4", "space_group": "I-43d", "property": "lattice thermal conductivity", "of": {"temperature_K": 300}, "method": {"name": "the phonons' Boltzmann equation with three-phonon, four-phonon and isotope scattering, and wave-like tunnelling between branches, on forces from r²SCAN", "program": "The DFT code, phono3py 4.13 and FourPhonon 1.3, with our own scripts for the force constants", "known_error": "In our test of r²SCAN near 300 K on 44 crystals that are bonded in three dimensions, it lay typically 13% above single crystals' measured values and 50% above polycrystals', and one in ten was off by a factor of 2."}, "notes": ["The conductivity is a mean over directions, for the perfect lattice as it is at 0 K, whether or not that survives to this temperature.", "The force constants were fitted to the forces in 56 randomly displaced supercells, with Born charges found by perturbation theory with r²SCAN.", "The strongest bonds set the cubic forces' share, which says little of a loosely held atom.", "The carriers' medians are weighted by the heat that each mode carries, and that of the free path needn't be the product of the other two. These medians follow whichever modes still carry the heat, so more scattering can raise them.", "Branches are counted from the lowest at each wavevector.", "The phonons' mesh has 729 wavevectors, and a listed mode's share of the heat is that of all its equivalent wavevectors together. The modes nearest Γ also stand for the longer waves that the mesh misses, so their shares, and those of the lowest frequencies, depend on the mesh.", "Tunnelling between branches is in the conductivity, and is left out of the shares of the heat and of the medians.", "Wavevectors q are in the reciprocal axes of the conventional cell.", "The vibrations are calculated without spin–orbit coupling, which can shift them with such heavy atoms.", "The remaining notes are on the crystal's structure and ground state.", "With spin–orbit coupling a gap in r²SCAN is usually too narrow, so it needn't be nearer the real one than the gap without."], "values": {"conductivity_W_per_m_K": 4.5, "isotopically_pure_conductivity_W_per_m_K": 4.5, "conductivity_in_100_nm_grains_W_per_m_K": 3.0, "frequency_below_which_heat_is_carried_in_100_nm_grains_cm-1": {"50%": 69, "90%": 119}, "percent_of_heat_by_the_lowest_three_branches_in_100_nm_grains": 52, "lattice_thermal_diffusivity_mm2_per_s": 2.7, "isochoric_heat_capacity_MJ_per_m3_K": 1.65, "heat_carriers": {"median_free_path_nm": 37, "median_speed_km_per_s": 2.2, "median_lifetime_ps": 19, "percent_of_heat_capacity_that_carries_half_the_heat": 1.7}, "frequency_below_which_heat_is_carried_cm-1": {"50%": 55, "90%": 112}, "percent_of_heat_by_frequency_cm-1": {"0 to 20": 8, "20 to 40": 20, "40 to 60": 26, "60 to 80": 13, "80 to 100": 10, "100 to 120": 17, "120 to 140": 2, "over 140": 4}, "percent_of_heat_by_branch": {"1": 20, "2": 17, "3": 25, "4": 2, "5": 0, "6": 1, "7 to 42": 34}, "modes_that_carry_the_most_heat": [{"branch": 3, "at": "q = (1/9, 1/9, 0)", "equivalent_wavevectors": 12, "frequency_cm-1": 28, "speed_km_per_s": 4.6, "lifetime_ps": 47, "percent_of_heat": 8.7}, {"branch": 3, "at": "q = (2/9, 1/9, 1/9)", "equivalent_wavevectors": 24, "frequency_cm-1": 48, "speed_km_per_s": 4.3, "lifetime_ps": 24, "percent_of_heat": 5.6}, {"branch": 1, "at": "q = (1/9, 1/9, 0)", "equivalent_wavevectors": 12, "frequency_cm-1": 16, "speed_km_per_s": 2.6, "lifetime_ps": 86, "percent_of_heat": 5.0}, {"branch": 2, "at": "q = (1/9, 1/9, 0)", "equivalent_wavevectors": 12, "frequency_cm-1": 16, "speed_km_per_s": 2.6, "lifetime_ps": 52, "percent_of_heat": 3.1}, {"branch": 3, "at": "q = (1/3, 1/9, 0)", "equivalent_wavevectors": 24, "frequency_cm-1": 61, "speed_km_per_s": 3.7, "lifetime_ps": 17, "percent_of_heat": 2.8}, {"branch": 3, "at": "q = (1/3, 2/9, 1/9)", "equivalent_wavevectors": 48, "frequency_cm-1": 69, "speed_km_per_s": 2.6, "lifetime_ps": 14, "percent_of_heat": 2.1}, {"branch": 1, "at": "q = (2/9, 1/9, 1/9)", "equivalent_wavevectors": 24, "frequency_cm-1": 27, "speed_km_per_s": 2.5, "lifetime_ps": 27, "percent_of_heat": 2.1}, {"branch": 3, "at": "q = (2/9, 2/9, 0)", "equivalent_wavevectors": 12, "frequency_cm-1": 55, "speed_km_per_s": 4.1, "lifetime_ps": 20, "percent_of_heat": 2.0}], "heat_capacity_weighted_anharmonic_linewidth_percent_of_frequency": 1.1, "cubic_forces_at_classical_thermal_displacements_percent_of_harmonic": 14, "four_phonon_percent_of_heat_carrying_phonons_scattering": 5, "tunnelling_percent_of_conductivity": 4}, "structure": {"cell": {"a": 8.674}, "sites": [["Th", "12a", 0.375, 0, 0.25], ["P", "16c", 0.078, 0.078, 0.078]], "relaxed_in": "r²SCAN", "starting_structure": "a measured one from the Crystallography Open Database"}, "ground_state": {"method": "r²SCAN", "program": "dft", "energy_above_hull_meV_per_atom": 0, "magnetic_order": "none"}, "notes_on_the_results": {"notes": ["The conductivity would be 5% higher without four-phonon scattering, and 2% lower in the relaxation-time approximation.", "Our own correction for the longest sound waves, which phono3py's mesh samples poorly, gives 10% of the conductivity.", "The grains' walls are taken to scatter every phonon. The conductivity in grains includes 0.17 W/(m K) of tunnelling, which was calculated again with the walls' scattering added to the modes' widths.", "Tunnelling isn't calculated again for the mean values without four-phonon scattering and with one isotope of each element, but is held at 0.17 W/(m K).", "By the fitted force constants, the lowest optical mode at Γ is 78 cm⁻¹, with 99% of its kinetic energy on Th; and the lowest mode of the waves that double the cell, at N, is 59 cm⁻¹, moving the atoms mostly across the wavevector, with 92% of its kinetic energy on Th. A mode can be low because its atoms are heavy, so these shares needn't show which atom is held most loosely.", "A separate calculation of its harmonic spectrum, by frozen waves, found no imaginary mode at its own wavevectors.", "The remaining notes are on the crystal's structure and ground state.", "At its size, the gap in r²SCAN is typically 20 to 40% too narrow, by our tests, and can be under half the real one."]}, "run_times": {"this_property": ["Drawing of randomly displaced supercells: 1 s on 4 vCPUs (AMD EPYC).", "r²SCAN single point, 60 runs: from 11 s (42 atoms, 2×2×2 k-mesh) to 38 s (70 atoms, 12 k-points) on 16 vCPUs (AMD EPYC), summing to 20 min.", "r²SCAN DFPT permittivity and Born charges with their ground state (14 atoms, 5×5×5 k-mesh, further k-points of its own for the field's response): 24 s on 16 vCPUs (AMD EPYC).", "phono3py and FourPhonon, phonon Boltzmann transport with three-phonon scattering and randomly sampled four-phonon processes, after a fit of force constants to given forces (14 atoms, 729 three-phonon q-points): 2.0 min on 16 vCPUs (Intel Xeon).", "Together these used 6.1 vCPU-hours."]}}